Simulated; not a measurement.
{"kind": "a ferroelectric domain wall in a random alloy", "material": "Ga₀.₉₁₇In₀.₀₈₃N", "phase": "wurtzite (P6₃mc), whose non-polar parent has flat hexagonal layers. That phase is assumed, and needn't be the stable one, nor switch in practice", "condition": "on its own relaxed lattice", "wall": "180° wall on (10-10), the zigzag inversion boundary IDB*", "method": "Plane-wave PAW DFT at 0 K, with no applied field and no zero-point energy, in the DFT code, whose builds are named with the runs below. The main method is r²SCAN+rVV10, on whose forces the structures were relaxed. The periodic cell has 216 sites and two walls, and is 25 Å long. It holds one random arrangement (number 1), with the guests spread evenly over the planes, and its lattice is the single domain's, relaxed in the host's shape. The wall's energy is the mean of four walls, from two cells in which the domains have changed places, so that the alloy's local preference for either domain cancels. One wall was then put at four places, 2.8 Å apart, which climbing elastic bands join, with the wall held flat, so that all the rows of atoms in one plane reverse together. A wall that moves row by row meets lower barriers. The learned potential PET-MAD proposed starts and steps. It relaxed 6 shaken copies of each single domain, 11 of each place of the wall and several starting paths for each band, and DFT tried the lowest. A copy of a single domain in which a row had reversed wasn't counted, though in a rich alloy one can be lower. The values in r²SCAN, PBEsol, LDA and HSE06 are single points on the main method's structures, stretched as each one's lattice of the pure host is, which tend to agree better than separate relaxations would. In a rich alloy the pure host's stretch leaves the other methods under stress. The DFT code's energies are on a shifted 2×2×1 k-mesh, at a cutoff of 540 eV (510 in HSE06). Its search for lower electronic states was on for each of those points, which were closed shells, without spin.", "numerical_checks": "One arrangement in a small cell is only a sample. Along one series of AlScN the wall's energy strayed from a smooth trend by up to about 20%. Barriers hold only for the cell that is named, since in AlN eight lone defects' effects on one changed by 100% of their mean size, on average, in a cell of twice the area.", "series": ["The 180° wall on (10-10), the zigzag inversion boundary IDB*, in GaN alloyed with In, in arrangement 1, changing the share of its Ga that is replaced", "The 180° wall on (10-10), the zigzag inversion boundary IDB*, in GaN with about 8% of its Ga replaced, in arrangement 1, changing the guests"], "lab_check": "No measured barrier or binding energy was found, nor any directly measured wall energy, so those are unchecked. The main method met five of six marks on walls' structure and gap, which were set beforehand. At GaN's (10-10) wall one domain's Ga layers lie 7.5 pm along c from the other's N layers, against a measured 8 ± 1 (7% less), and the wall expands by 4.7 pm, against 0 ± 4, which is the miss (1.7% of the planes' spacing; Labat et al., doi:10.1021/acsnano.5b03857). That plane is lower than (11-20), as is seen. The gap there is unchanged within 0.4%, where luminescence suggests a fall of 0.55% (arXiv:1607.04036). That met its mark only barely, so small changes of a gap shouldn't be trusted. In GaN with 31% Sc, the steps between facing columns are 2% larger for the metals, and 15% smaller for N, than those imaged in a film that its authors modelled at that share (arXiv:2312.08645).", "wall_energy_mJ_per_m2": {"r²SCAN+rVV10": 319, "r²SCAN": 300, "PBEsol": 297, "LDA": 324, "HSE06": 289}, "mean_barrier_of_the_three_steps_in_both_directions_mJ_per_m2": {"r²SCAN+rVV10": 572, "r²SCAN": 566, "PBEsol": 546, "LDA": 582, "HSE06": 568}, "agreement": "The methods agree on the sign of the wall's energy, and span 11% of the largest value. The methods agree on the sign of the mean barrier to one step of the wall, and span 6% of the largest value.", "frame": "The wall lies in the xy plane, with the domain A above it and B below, and a step moves it upwards, so that B grows. From the non-polar parent, A's cations are shifted against its anions towards +x, and B's towards −x, and at a 90° wall both towards +z as well. A row is a line of atoms along x.", "steps": [{"band": 1, "cations_in_the_rows_that_reverse": {"Ga": 11, "In": 1}, "barrier_upwards_and_downwards_eV": {"r²SCAN+rVV10": [3.456, 3.638], "r²SCAN": [3.443, 3.615], "PBEsol": [3.321, 3.486], "LDA": [3.474, 3.647], "HSE06": [3.461, 3.62]}}, {"band": 2, "cations_in_the_rows_that_reverse": {"Ga": 11, "In": 1}, "barrier_upwards_and_downwards_eV": {"r²SCAN+rVV10": [3.582, 3.598], "r²SCAN": [3.56, 3.576], "PBEsol": [3.432, 3.446], "LDA": [3.591, 3.605], "HSE06": [3.567, 3.582]}}, {"band": 3, "cations_in_the_rows_that_reverse": {"Ga": 11, "In": 1}, "barrier_upwards_and_downwards_eV": {"r²SCAN+rVV10": [3.642, 3.583], "r²SCAN": [3.62, 3.562], "PBEsol": [3.487, 3.436], "LDA": [3.648, 3.595], "HSE06": [3.624, 3.569]}}], "in_r²SCAN+rVV10": {"lattice_Å": {"a": 3.206, "c": 5.219}, "shift_between_the_domains_as_a_share_of_the_pure_host's": 1.008, "wall's_area_in_the_cell_Å2": 100.4, "pure_host's_wall_energy_mJ_per_m2": 343, "bonds_and_charges": {"about": "An ion's neighbours are the counter-ions within 1.27 times the mean of its three shortest bonds.", "in_a_single_domain": {"Ga": {"ions_by_number_of_neighbours": {"4": 99}, "shortest_mean_longest_bond_Å": [1.913, 1.949, 1.986], "least_and_most_Bader_charge": [1.66, 1.67]}, "N": {"least_and_most_Bader_charge": [-1.67, -1.63]}, "In": {"ions_by_number_of_neighbours": {"4": 9}, "shortest_mean_longest_bond_Å": [2.099, 2.113, 2.125], "least_and_most_Bader_charge": [1.57, 1.58]}}, "within_2.9_Å_of_the_walls": {"Ga": {"ions_by_number_of_neighbours": {"4": 44}, "shortest_mean_longest_bond_Å": [1.903, 1.943, 2.019], "least_and_most_Bader_charge": [1.66, 1.68]}, "N": {"least_and_most_Bader_charge": [-1.68, -1.64]}, "In": {"ions_by_number_of_neighbours": {"4": 4}, "shortest_mean_longest_bond_Å": [2.084, 2.115, 2.189], "least_and_most_Bader_charge": [1.58, 1.59]}}}}, "gap_on_the_k-mesh,_which_misses_Γ,_in_a_single_domain_and_with_the_walls_eV": {"r²SCAN+rVV10": [2.95, 2.98], "HSE06": [3.76, 3.79]}, "structure_in_r²SCAN+rVV10": {"about": "The atoms within 2.9 Å of the plane where the domains were joined, in Å.", "cell": [[10.439, 0.0, 0.0], [0.0, 9.618, 0.0], [0.05, 1.599, 25.081]], "atoms": ["Ga -0.337 6.370 -1.884", "N 2.875 6.396 -1.896", "Ga -0.344 0.033 -1.883", "N 2.867 -0.005 -1.829", "Ga -0.373 3.216 -1.859", "N 2.907 3.231 -1.862", "Ga 4.832 6.389 -1.818", "N 8.179 6.268 -1.960", "Ga 4.829 0.021 -1.796", "N 8.176 0.137 -1.955", "Ga 4.854 3.210 -1.849", "N 8.118 3.213 -1.906", "Ga 2.228 7.982 -1.002", "N 0.212 8.014 -0.997", "Ga 2.241 1.641 -1.002", "N 0.263 1.618 -0.987", "Ga 2.267 4.808 -0.965", "N 0.288 4.797 -0.964", "In 7.564 8.011 -0.988", "N 5.376 8.009 -0.914", "Ga 7.483 1.643 -1.010", "N 5.492 1.623 -0.948", "Ga 7.465 4.774 -1.006", "N 5.479 4.798 -0.946", "Ga 0.293 7.990 0.973", "N 2.252 7.878 0.920", "Ga 0.311 1.632 0.969", "N 2.274 1.740 0.920", "Ga 0.345 4.806 0.990", "N 2.327 4.807 0.984", "Ga 5.578 7.999 1.030", "N 7.552 8.007 1.131", "Ga 5.612 1.630 0.991", "N 7.595 1.624 0.939", "Ga 5.564 4.804 0.995", "N 7.549 4.797 0.938", "In 2.954 9.618 1.845", "N -0.272 9.625 1.882", "Ga 2.974 3.236 1.867", "N -0.306 3.218 1.884", "Ga 2.963 6.378 1.863", "N -0.307 6.394 1.891", "Ga 8.196 9.662 1.876", "N 5.061 9.638 1.879", "Ga 8.189 3.221 1.849", "N 4.930 3.205 1.886", "Ga 8.184 6.354 1.872", "N 4.908 6.399 1.880"]}, "run_times": ["r²SCAN+rVV10 relaxation of the unit cell, with starts or steps proposed by the learned potential PET-MAD, and its Berry phases (4 atoms): 25 s on 8 vCPUs (AMD EPYC).", "r²SCAN+rVV10 relaxations and elastic bands of a clean wall in the DFT code, with starts or steps proposed by the learned potential PET-MAD (36 atoms): 317 s on 8 vCPUs (AMD EPYC).", "r²SCAN+rVV10 single points, with a search for lower electronic states (36 atoms): 57 s on 8 vCPUs (AMD EPYC).", "r²SCAN+rVV10 relaxations of the alloy's two single domains, in the DFT code, with starts or steps proposed by the learned potential PET-MAD (216 atoms): 217 s on 16 vCPUs (AMD EPYC).", "r²SCAN+rVV10 relaxations of the alloy with the wall at one place, in the DFT code, with starts or steps proposed by the learned potential PET-MAD, 5 runs (216 atoms): 136 to 188 s each on 16 vCPUs (AMD EPYC).", "r²SCAN+rVV10 elastic bands of one step of the wall, in the DFT code, with starts or steps proposed by the learned potential PET-MAD, 3 runs (216 atoms): 1,049 to 1,460 s each on 16 vCPUs (AMD EPYC, Intel Xeon).", "r²SCAN+rVV10 single points, with a search for lower electronic states (216 atoms): 934 s on 16 vCPUs (Intel Xeon 6975P-C).", "r²SCAN relaxation of the unit cell, with starts or steps proposed by the learned potential PET-MAD, and its Berry phases (4 atoms): 25 s on 8 vCPUs (AMD EPYC).", "r²SCAN single points, with a search for lower electronic states (216 atoms): 961 s on 16 vCPUs (Intel Xeon Platinum 8488C).", "PBEsol relaxation of the unit cell, with starts or steps proposed by the learned potential PET-MAD, and its Berry phases (4 atoms): 22 s on 8 vCPUs (AMD EPYC).", "PBEsol single points, with a search for lower electronic states (216 atoms): 558 s on 16 vCPUs (Intel Xeon 6975P-C).", "LDA relaxation of the unit cell, with starts or steps proposed by the learned potential PET-MAD, and its Berry phases (4 atoms): 28 s on 8 vCPUs (AMD EPYC).", "LDA single points, with a search for lower electronic states (216 atoms): 874 s on 16 vCPUs (Intel Xeon Platinum 8488C).", "HSE06 relaxation of the unit cell, with starts or steps proposed by the learned potential PET-MAD (4 atoms): 28 s on 8 vCPUs (AMD EPYC).", "HSE06 single points, with a search for lower electronic states (216 atoms): 5,527 s on 32 vCPUs (AMD EPYC)."]}